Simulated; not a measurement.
{"formula": "Na4TlRh3O8", "space_group": "R-3m", "property": "relaxed structure and formation energy", "method": {"name": "r²SCAN", "program": "dft", "known_error": "On oxides and halides in our tests, it missed measured formation enthalpies by 0.07 eV per atom and volumes by 1% on average."}, "notes": ["A learned potential took the relaxation's first steps, and DFT finished it. No distortion of lower symmetry was looked for, except any that an order of spins or orbitals brings, so the crystal may be unstable against one.", "The values with spin–orbit coupling rest on a further run, with no atom moved. All the others leave it out.", "The hull is built from a list of measured and predicted phases of these elements, in the same method. Most of those were relaxed by a learned potential and then loosely by DFT, which in a few left the potential's cell as it was.", "In our tests the cohesive energies of 22 transition metals missed by 0.4 eV per atom on average, and a compound carries its elements' errors in proportion.", "Without spin–orbit coupling, which lowers free atoms of Tl, Pb, Bi and Po, the cohesive energy is too high.", "A label such as Na1 counts that element's sites, in the structure's order.", "The formation energy is relative to bcc Na, hcp Tl, fcc Rh and O₂ molecules.", "Our list of phases has no other structure of this formula, so none was compared.", "In our tests on compounds of Rh, Ir, Pd, Pt or Au with oxygen or a halogen, the gap in r²SCAN was typically 30 to 50% narrower than HSE06's, which may itself be too wide."], "caution": "Some of these results are doubtful; see the notes after them.", "structure": {"cell": {"a": 6.369, "c": 15.605}, "sites": [["Na", "3a", 0, 0, 0], ["Na", "9e", 0.5, 0, 0], ["Tl", "3b", 0, 0, 0.5], ["Rh", "9d", 0.5, 0, 0.5], ["O", "6c", 0, 0, 0.2318], ["O", "18h", 0.1541, 0.8459, 0.097]], "relaxed_in": "r²SCAN", "before_relaxation": {"source": "a calculated one from the Alexandria database", "space_group": "R-3m", "cell": {"a": 6.481, "c": 15.824}, "sites": [["Na", "3a", 0, 0, 0], ["Na", "9e", 0.5, 0, 0], ["Tl", "3b", 0, 0, 0.5], ["Rh", "9d", 0.5, 0, 0.5], ["O", "6c", 0, 0, 0.2311], ["O", "18h", 0.1533, 0.8467, 0.0977]]}}, "values": {"formation_energy_eV_per_atom": -1.291, "energy_above_hull_meV_per_atom": 25, "cohesive_energy_eV_per_atom": 4.13, "band_gap_eV": 1.63, "density_g_per_cm3": 6.66, "volume_Å3_per_atom": 11.42, "magnetic_order": "none", "formation_energy_with_spin_orbit_eV_per_atom": -1.288, "band_gap_with_spin_orbit_eV": 1.63, "dimensions_of_bonding": 3, "is_polar": false, "nearest_neighbours_Å": {"Rh–O": 2.08, "Tl–O": 2.26, "Na–O": 2.28}, "neighbours": {"Na1": "6 O at 2.28 Å [NaO₆ octahedron, angles 81 to 99°]", "Na2": "6 O (2 at 2.43 and 4 at 2.44 Å) [NaO₆ octahedron, angles 82 to 98°]", "Tl": "6 O at 2.26 Å [TlO₆ octahedron, angles 81 to 99°]", "Rh": "6 O (4 at 2.08 and 2 at 2.10 Å) [RhO₆ octahedron, angles 81 to 99°]", "O1": "3 Rh at 2.10 Å and 3 Na at 2.43 Å", "O2": "2 Rh at 2.08 Å, 1 Tl at 2.26 Å and 3 Na (1 at 2.28 and 2 at 2.44 Å)"}, "shortest_distances_of_other_pairs_Å": {"Na–Na": 3.18, "Tl–Rh": 3.18, "Rh–Rh": 3.18, "Na–Tl": 3.19, "Na–Rh": 3.19}, "lowest_mixture_of_other_formulas": [{"formula": "NaRhO2", "space_group": "R-3m", "share_of_atoms": 0.75, "formation_energy_eV_per_atom": -1.351, "structure_is_from": "the Materials Project"}, {"formula": "NaTlO2", "space_group": "R-3m", "share_of_atoms": 0.25, "formation_energy_eV_per_atom": -1.212, "structure_is_from": "the Materials Project"}], "energy_above_that_mixture_meV_per_atom": 25}, "notes_on_the_results": {"notes": ["No moments survive from a start with parallel spins.", "Whether the band gap is direct is left open, since the calculated cell is nearly 4 copies of a smaller one, whose bands it folds together."]}, "run_times": {"relaxation_and_ground_state": ["The learned potential PET-MAD, first guess at the structure, which DFT may not use (16 atoms): 14 s on 4 vCPUs (AMD EPYC).", "r²SCAN single point, 3 runs (16 atoms): from 5 s (3×3×3 k-mesh) to 19 s (4×4×4 k-mesh, spin-polarised) on 4 vCPUs, summing to 39 s.", "r²SCAN relaxation (16 atoms, 4×4×4 k-mesh, 5 steps): 26 s on 4 vCPUs (AMD EPYC).", "r²SCAN single point with band energies, 3 runs (16 atoms, 4×4×4 k-mesh): from 13 s (bands at 30 k-points) to 21 s (bands at 60 k-points) on 4 vCPUs, summing to 48 s.", "r²SCAN+SOC single point with band energies (16 atoms, 3×3×3 k-mesh, bands at 7 k-points): 66 s on 4 vCPUs (AMD EPYC).", "Together these used 13 vCPU-minutes."]}}